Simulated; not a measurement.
{"formula": "La3Au4Zn4", "space_group": "Immm", "property": "optical response and colour of a metal", "method": {"name": "r²SCAN", "program": "dft", "known_error": "In our tests on 21 metals, its reflectance near 633 nm missed the measured one by 4 percentage points in the median, but by 19 to 28 in copper, TiN and AuAl₂, and in an earlier test by 38 in VN."}, "notes": ["The spectrum is that of independent particles, without local fields or spin–orbit coupling. The free electrons' damping isn't calculated, but taken as 0.1 eV. The transitions between bands are smeared by 0.1 eV, and their lifetimes, which would smooth peaks and dips, are left out.", "A reflectance is a flat surface's at normal incidence, and the colour is that of its mirror reflection in daylight. They and ε are means over polarisations. The film is free-standing and has that mean ε, and the sunlight is AM1.5G. The sphere is far smaller than the wavelength, and a value for a range is a mean over photon energy.", "r²SCAN puts the filled d bands of Au too high, so any transitions from them begin too low, in a true metal by some tenths of an eV. r²SCAN misplaces the f levels of La, so the transitions from or to them are unreliable.", "The lowest plasmon is taken as the first energy at which ε₁ rises through zero with an ε₂ under 2, or under 5 if that zero is sharp. The strongest peak of energy loss can lie far higher. Over 8 eV ε₁ often grazes zero, so the plasmon can be many eV wide, and another zero could have counted. Its energy hasn't been tested against measurement."], "structure": {"cell": {"a": 3.983, "b": 4.479, "c": 27.557}, "sites": [["La", "2a", 0, 0, 0], ["La", "4j", 0.5, 0, 0.3519], ["Au", "4i", 0, 0, 0.4485], ["Au", "4j", 0.5, 0, 0.1926], ["Zn", "4i", 0, 0, 0.2537], ["Zn", "4j", 0.5, 0, 0.0978]], "relaxed_in": "r²SCAN", "starting_structure": "a calculated one from the Alexandria database"}, "values": {"unscreened_plasma_energy_of_free_electrons_eV": 4.3, "least_unscreened_plasma_energy_over_polarisations_eV": 3.3, "polarisation_of_plasmon_and_onset": "along a", "lowest_plasmon_eV": 11.87, "interband_onset_eV": null, "reflectance_percent": {"450 nm": 54, "550 nm": 59, "633 nm": 63, "650 nm": 64}, "permittivity_at_633_nm": {"ε1": -8.3, "ε2": 13}, "interband_ε2": {"0.5 eV": 94, "0.75 eV": 65, "1 eV": 40, "1.25 eV": 25, "1.5 eV": 18, "2 eV": 12, "3 eV": 6.5, "5 eV": 7.4}, "plasmonic_quality_−ε1/ε2_at_633_nm": 0.65, "colour_CIELAB": {"L*": 82, "a*": -1, "b*": 5, "C*": 5}, "sunlight_absorbed_by_an_opaque_piece_percent": 33, "daylight_through_a_10_nm_film_percent": 34, "width_of_hyperbolic_range_eV": 0.0, "absorption_of_a_small_sphere_in_water_um2_per_um3": {"400 to 700 nm": 29, "700 to 1350 nm": 4.6}, "mean_interband_ε2_from_800_to_2500_nm": 45}, "ground_state": {"method": "r²SCAN", "program": "dft", "energy_above_hull_meV_per_atom": 5, "magnetic_order": "none"}, "notes_on_the_results": {"notes": ["The free electrons' plasma energy is 4.30 eV (4.9 along a, 4.6 along b and 3.3 along c). The plasmon is given for light polarised along a, where the crystal conducts best. That polarisation's ε₁ first rises through zero at 3.87 eV, but with an ε₂ of 6.0 that is too damped to count as a plasmon. The lowest zero that is sharp, or has little loss, is the plasmon at 11.87 eV.", "Up to 8 eV, the mean ε₂ of the transitions between bands has a local peak of 7.4 at 5.1 eV. For light polarised along a, the ε₂ of the transitions between bands is already over 1 at 0.3 eV, the lowest energy that is looked at, so no onset is given. A clear window, in which it stays under 1 just above the plasmon, is looked for only where the plasmon lies under 5 eV.", "The absorption of a small sphere of it in water has no strong, clear peak between 0.5 and 5 eV, but rises to 58 μm² per μm³ by 5 eV. The sphere's plasmon needs ε₁ near −3.5 and a small ε₂.", "From 3.30 eV to 3.86 eV, ε₁ is negative for one polarisation and positive for another, and that is the widest of several such stretches. But to count as hyperbolic it has to be larger in size than ε₂ in both, and no such range is 0.05 eV wide. Within that stretch it comes nearest at 3.55 eV, where ε is −0.28 + 6.2i along a, −1.6 + 5.0i along b and 1.8 + 6.0i along c."]}, "run_times": {"this_property": ["r²SCAN single point with independent-particle optics (11 atoms, 256 k-points, 128-point k-mesh for the optics, 189 bands, k·p interpolation between the k-points): 4.0 min on 4 vCPUs (Intel Xeon)."]}}